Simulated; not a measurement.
{"series": "Si–Si + H₂ → Si–H + H–Si, at the vacancy that O149 leaves in a stack of orthorhombic HfO₂(100) on amorphous SiO₂, and in stacks of the same bonding, by the share of Zr among Hf and Zr", "what_changes": "the share of Zr among Hf and Zr", "about": "These values are gathered from the members' own records, and the series may have further members that aren't given here. A pair of members is compared in the methods that have both. The methods disagree on it if two put it in opposite orders, each by more than any stated margin, and it's otherwise too close to tell if one is within that margin. Signs are counted likewise. A percentage is null where the mean size is within the margin. Agreement between methods doesn't show that they're right.", "quantities": [{"quantity": "the barrier from the start, in eV", "methods_and_checks": ["Plane-wave PAW DFT, with waves that fade out about a cutoff of 510 eV and end at 561, the one k-point (¼, ¼, ¼) and 0.01 eV of Gaussian smearing. A learned potential proposed each route, and r²SCAN and HSE06 each relaxed its ends and its elastic band, unless a member's note says otherwise. The other hybrids are single points on HSE06's path, and the other functionals on r²SCAN's. Each member has its own lowest route, so the partner atoms can differ, as well as what the series changes. A route has a start and an end. Each is this route's own local minimum, with the reactants or the products side by side, and their lowest form can lie well under it. A site alone was relaxed once from the clean stack's structure, with no search for lower forms. Against 10 measured activation energies of H₂'s reaction with dangling bonds and of the H's loss, with zero-point terms, HSE06 was 0.35 eV off on average (16% of their size). That missed our marks, but beat predicting no change between like cases. The others' mean misses were: HISS 0.36 eV (17%), r²SCAN 0.39 eV (18%). At the Si and Ge of a channel, its barriers counted from H₂ in the gas were on average 0.33 eV too low (21%), and its energies to free an H atom 0.48 eV too high (18%). Some of the measured barriers count from H₂ dissolved in the oxide, which could move that first error by 0.1 eV (6%) either way. Those are all in Si, SiGe, SiC or SiO₂, and no other material's, passivant's or step's energy was checked."], "members": [{"member": "0%: a vacancy of O, with orthorhombic HfO₂", "note": "In HSE06 and r²SCAN an atom over 5 Å away moves by over 0.4 Å between the ends, so the energies may include a change in the stack itself.", "HSE06": 2.11, "HISS": 2.24, "r²SCAN": 2.01, "r²SCAN+rVV10": 2.0, "RPBE": 2.14}, {"member": "50%: a vacancy of O, with orthorhombic Hf₀.₅Zr₀.₅O₂", "note": "In HSE06 and r²SCAN an atom over 5 Å away moves by over 0.4 Å between the ends, so the energies may include a change in the stack itself.", "HSE06": 2.09, "HISS": 2.23, "r²SCAN": 1.99, "r²SCAN+rVV10": 1.99, "RPBE": 2.11}], "agreement": {"margin": 0.05, "all methods": {"on_each_member's_sign": {"agree": 2, "disagree": 0}, "on_each_pair's_order": {"agree": 0, "disagree": 0, "too_close_to_tell": 1}}, "HISS against HSE06": {"on_each_member's_sign": {"agree": 2, "disagree": 0}, "on_each_pair's_order": {"agree": 0, "disagree": 0, "too_close_to_tell": 1}, "mean_difference": 0.135, "mean_absolute_difference_as_percent_of_the_mean_size": 6.4, "mean_absolute_difference_in_changes_between_members_as_percent_of_their_mean_size": null}, "r²SCAN against HSE06": {"on_each_member's_sign": {"agree": 2, "disagree": 0}, "on_each_pair's_order": {"agree": 0, "disagree": 0, "too_close_to_tell": 1}, "mean_difference": -0.1, "mean_absolute_difference_as_percent_of_the_mean_size": 4.8, "mean_absolute_difference_in_changes_between_members_as_percent_of_their_mean_size": null}, "r²SCAN+rVV10 against HSE06": {"on_each_member's_sign": {"agree": 2, "disagree": 0}, "on_each_pair's_order": {"agree": 0, "disagree": 0, "too_close_to_tell": 1}, "mean_difference": -0.105, "mean_absolute_difference_as_percent_of_the_mean_size": 5.0, "mean_absolute_difference_in_changes_between_members_as_percent_of_their_mean_size": null}, "RPBE against HSE06": {"on_each_member's_sign": {"agree": 2, "disagree": 0}, "on_each_pair's_order": {"agree": 0, "disagree": 0, "too_close_to_tell": 1}, "mean_difference": 0.025, "mean_absolute_difference_as_percent_of_the_mean_size": 1.2, "mean_absolute_difference_in_changes_between_members_as_percent_of_their_mean_size": null}}}, {"quantity": "the reverse barrier, in eV", "methods_and_checks": ["Plane-wave PAW DFT, with waves that fade out about a cutoff of 510 eV and end at 561, the one k-point (¼, ¼, ¼) and 0.01 eV of Gaussian smearing. A learned potential proposed each route, and r²SCAN and HSE06 each relaxed its ends and its elastic band, unless a member's note says otherwise. The other hybrids are single points on HSE06's path, and the other functionals on r²SCAN's. Each member has its own lowest route, so the partner atoms can differ, as well as what the series changes. A route has a start and an end. Each is this route's own local minimum, with the reactants or the products side by side, and their lowest form can lie well under it. A site alone was relaxed once from the clean stack's structure, with no search for lower forms. Against 10 measured activation energies of H₂'s reaction with dangling bonds and of the H's loss, with zero-point terms, HSE06 was 0.35 eV off on average (16% of their size). That missed our marks, but beat predicting no change between like cases. The others' mean misses were: HISS 0.36 eV (17%), r²SCAN 0.39 eV (18%). At the Si and Ge of a channel, its barriers counted from H₂ in the gas were on average 0.33 eV too low (21%), and its energies to free an H atom 0.48 eV too high (18%). Some of the measured barriers count from H₂ dissolved in the oxide, which could move that first error by 0.1 eV (6%) either way. Those are all in Si, SiGe, SiC or SiO₂, and no other material's, passivant's or step's energy was checked."], "members": [{"member": "0%: a vacancy of O, with orthorhombic HfO₂", "note": "In HSE06 and r²SCAN an atom over 5 Å away moves by over 0.4 Å between the ends, so the energies may include a change in the stack itself.", "HSE06": 2.81, "HISS": 3.02, "r²SCAN": 2.83, "r²SCAN+rVV10": 2.84, "RPBE": 2.77}, {"member": "50%: a vacancy of O, with orthorhombic Hf₀.₅Zr₀.₅O₂", "note": "In HSE06 and r²SCAN an atom over 5 Å away moves by over 0.4 Å between the ends, so the energies may include a change in the stack itself.", "HSE06": 2.81, "HISS": 3.03, "r²SCAN": 2.84, "r²SCAN+rVV10": 2.85, "RPBE": 2.78}], "agreement": {"margin": 0.05, "all methods": {"on_each_member's_sign": {"agree": 2, "disagree": 0}, "on_each_pair's_order": {"agree": 0, "disagree": 0, "too_close_to_tell": 1}}, "HISS against HSE06": {"on_each_member's_sign": {"agree": 2, "disagree": 0}, "on_each_pair's_order": {"agree": 0, "disagree": 0, "too_close_to_tell": 1}, "mean_difference": 0.215, "mean_absolute_difference_as_percent_of_the_mean_size": 7.7, "mean_absolute_difference_in_changes_between_members_as_percent_of_their_mean_size": null}, "r²SCAN against HSE06": {"on_each_member's_sign": {"agree": 2, "disagree": 0}, "on_each_pair's_order": {"agree": 0, "disagree": 0, "too_close_to_tell": 1}, "mean_difference": 0.025, "mean_absolute_difference_as_percent_of_the_mean_size": 0.9, "mean_absolute_difference_in_changes_between_members_as_percent_of_their_mean_size": null}, "r²SCAN+rVV10 against HSE06": {"on_each_member's_sign": {"agree": 2, "disagree": 0}, "on_each_pair's_order": {"agree": 0, "disagree": 0, "too_close_to_tell": 1}, "mean_difference": 0.035, "mean_absolute_difference_as_percent_of_the_mean_size": 1.2, "mean_absolute_difference_in_changes_between_members_as_percent_of_their_mean_size": null}, "RPBE against HSE06": {"on_each_member's_sign": {"agree": 2, "disagree": 0}, "on_each_pair's_order": {"agree": 0, "disagree": 0, "too_close_to_tell": 1}, "mean_difference": -0.035, "mean_absolute_difference_as_percent_of_the_mean_size": 1.2, "mean_absolute_difference_in_changes_between_members_as_percent_of_their_mean_size": null}}}, {"quantity": "the reaction energy, in eV", "methods_and_checks": ["Plane-wave PAW DFT, with waves that fade out about a cutoff of 510 eV and end at 561, the one k-point (¼, ¼, ¼) and 0.01 eV of Gaussian smearing. A learned potential proposed each route, and r²SCAN and HSE06 each relaxed its ends and its elastic band, unless a member's note says otherwise. The other hybrids are single points on HSE06's path, and the other functionals on r²SCAN's. Each member has its own lowest route, so the partner atoms can differ, as well as what the series changes. A route has a start and an end. Each is this route's own local minimum, with the reactants or the products side by side, and their lowest form can lie well under it. A site alone was relaxed once from the clean stack's structure, with no search for lower forms. Against 10 measured activation energies of H₂'s reaction with dangling bonds and of the H's loss, with zero-point terms, HSE06 was 0.35 eV off on average (16% of their size). That missed our marks, but beat predicting no change between like cases. The others' mean misses were: HISS 0.36 eV (17%), r²SCAN 0.39 eV (18%). At the Si and Ge of a channel, its barriers counted from H₂ in the gas were on average 0.33 eV too low (21%), and its energies to free an H atom 0.48 eV too high (18%). Some of the measured barriers count from H₂ dissolved in the oxide, which could move that first error by 0.1 eV (6%) either way. Those are all in Si, SiGe, SiC or SiO₂, and no other material's, passivant's or step's energy was checked."], "members": [{"member": "0%: a vacancy of O, with orthorhombic HfO₂", "note": "In HSE06 and r²SCAN an atom over 5 Å away moves by over 0.4 Å between the ends, so the energies may include a change in the stack itself.", "HSE06": -0.7, "HISS": -0.78, "r²SCAN": -0.82, "r²SCAN+rVV10": -0.84, "RPBE": -0.63}, {"member": "50%: a vacancy of O, with orthorhombic Hf₀.₅Zr₀.₅O₂", "note": "In HSE06 and r²SCAN an atom over 5 Å away moves by over 0.4 Å between the ends, so the energies may include a change in the stack itself.", "HSE06": -0.72, "HISS": -0.79, "r²SCAN": -0.85, "r²SCAN+rVV10": -0.86, "RPBE": -0.67}], "agreement": {"margin": 0.05, "all methods": {"on_each_member's_sign": {"agree": 2, "disagree": 0}, "on_each_pair's_order": {"agree": 0, "disagree": 0, "too_close_to_tell": 1}}, "HISS against HSE06": {"on_each_member's_sign": {"agree": 2, "disagree": 0}, "on_each_pair's_order": {"agree": 0, "disagree": 0, "too_close_to_tell": 1}, "mean_difference": -0.075, "mean_absolute_difference_as_percent_of_the_mean_size": 10.6, "mean_absolute_difference_in_changes_between_members_as_percent_of_their_mean_size": null}, "r²SCAN against HSE06": {"on_each_member's_sign": {"agree": 2, "disagree": 0}, "on_each_pair's_order": {"agree": 0, "disagree": 0, "too_close_to_tell": 1}, "mean_difference": -0.125, "mean_absolute_difference_as_percent_of_the_mean_size": 17.6, "mean_absolute_difference_in_changes_between_members_as_percent_of_their_mean_size": null}, "r²SCAN+rVV10 against HSE06": {"on_each_member's_sign": {"agree": 2, "disagree": 0}, "on_each_pair's_order": {"agree": 0, "disagree": 0, "too_close_to_tell": 1}, "mean_difference": -0.14, "mean_absolute_difference_as_percent_of_the_mean_size": 19.7, "mean_absolute_difference_in_changes_between_members_as_percent_of_their_mean_size": null}, "RPBE against HSE06": {"on_each_member's_sign": {"agree": 2, "disagree": 0}, "on_each_pair's_order": {"agree": 0, "disagree": 0, "too_close_to_tell": 1}, "mean_difference": 0.06, "mean_absolute_difference_as_percent_of_the_mean_size": 8.5, "mean_absolute_difference_in_changes_between_members_as_percent_of_their_mean_size": null}}}, {"quantity": "the top's height over the separated reactants, with the site neutral, any molecule in the gas and any carrier at the band edge of the material that each member names, in eV", "methods_and_checks": ["Plane-wave PAW DFT, with waves that fade out about a cutoff of 510 eV and end at 561, the one k-point (¼, ¼, ¼) and 0.01 eV of Gaussian smearing. A learned potential proposed each route, and r²SCAN and HSE06 each relaxed its ends and its elastic band, unless a member's note says otherwise. The other hybrids are single points on HSE06's path, and the other functionals on r²SCAN's. Each member has its own lowest route, so the partner atoms can differ, as well as what the series changes. A route has a start and an end. Each is this route's own local minimum, with the reactants or the products side by side, and their lowest form can lie well under it. A site alone was relaxed once from the clean stack's structure, with no search for lower forms. Against 10 measured activation energies of H₂'s reaction with dangling bonds and of the H's loss, with zero-point terms, HSE06 was 0.35 eV off on average (16% of their size). That missed our marks, but beat predicting no change between like cases. The others' mean misses were: HISS 0.36 eV (17%), r²SCAN 0.39 eV (18%). At the Si and Ge of a channel, its barriers counted from H₂ in the gas were on average 0.33 eV too low (21%), and its energies to free an H atom 0.48 eV too high (18%). Some of the measured barriers count from H₂ dissolved in the oxide, which could move that first error by 0.1 eV (6%) either way. Those are all in Si, SiGe, SiC or SiO₂, and no other material's, passivant's or step's energy was checked."], "members": [{"member": "0%: a vacancy of O, with orthorhombic HfO₂", "note": "In HSE06 and r²SCAN an atom over 5 Å away moves by over 0.4 Å between the ends, so the energies may include a change in the stack itself.", "HSE06": 2.15, "HISS": 2.27, "r²SCAN": 2.01, "r²SCAN+rVV10": 1.91, "RPBE": 2.31}, {"member": "50%: a vacancy of O, with orthorhombic Hf₀.₅Zr₀.₅O₂", "note": "In HSE06 and r²SCAN an atom over 5 Å away moves by over 0.4 Å between the ends, so the energies may include a change in the stack itself.", "HSE06": 2.13, "HISS": 2.25, "r²SCAN": 1.98, "r²SCAN+rVV10": 1.89, "RPBE": 2.28}], "agreement": {"margin": 0.05, "all methods": {"on_each_member's_sign": {"agree": 2, "disagree": 0}, "on_each_pair's_order": {"agree": 0, "disagree": 0, "too_close_to_tell": 1}}, "HISS against HSE06": {"on_each_member's_sign": {"agree": 2, "disagree": 0}, "on_each_pair's_order": {"agree": 0, "disagree": 0, "too_close_to_tell": 1}, "mean_difference": 0.12, "mean_absolute_difference_as_percent_of_the_mean_size": 5.6, "mean_absolute_difference_in_changes_between_members_as_percent_of_their_mean_size": null}, "r²SCAN against HSE06": {"on_each_member's_sign": {"agree": 2, "disagree": 0}, "on_each_pair's_order": {"agree": 0, "disagree": 0, "too_close_to_tell": 1}, "mean_difference": -0.145, "mean_absolute_difference_as_percent_of_the_mean_size": 6.8, "mean_absolute_difference_in_changes_between_members_as_percent_of_their_mean_size": null}, "r²SCAN+rVV10 against HSE06": {"on_each_member's_sign": {"agree": 2, "disagree": 0}, "on_each_pair's_order": {"agree": 0, "disagree": 0, "too_close_to_tell": 1}, "mean_difference": -0.24, "mean_absolute_difference_as_percent_of_the_mean_size": 11.2, "mean_absolute_difference_in_changes_between_members_as_percent_of_their_mean_size": null}, "RPBE against HSE06": {"on_each_member's_sign": {"agree": 2, "disagree": 0}, "on_each_pair's_order": {"agree": 0, "disagree": 0, "too_close_to_tell": 1}, "mean_difference": 0.155, "mean_absolute_difference_as_percent_of_the_mean_size": 7.2, "mean_absolute_difference_in_changes_between_members_as_percent_of_their_mean_size": null}}}]}